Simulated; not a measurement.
{"material": "CoSi₂ on H-terminated diamond(111)", "family": "contacts to diamond", "design": {"semiconductor": "diamond", "face": "(111)", "contact": "CoSi2", "termination": "H"}, "name": "CoSi₂ on H-terminated diamond(111)", "semiconductor": "diamond", "semiconductor_face": "(111)", "contact": "CoSi2", "contact_structure": "fluorite type", "contact_space_group": "Fm-3m", "spin": "none, so any magnetic order is left out", "terminating_element": "H", "segregated_element": null, "method": "Periodic cells of alternating semiconductor and contact, each with two interfaces and its own orientation of the contact, which takes the strain. The learned potential PET-MAD chose each cell's endings and arrangement. Our DFT code then relaxed all but the semiconductor's middle in r²SCAN (PAW, 480 eV). A barrier joins r²SCAN's Fermi level to the bulk's HSE06 band edges through the electrostatic potential in that middle, with spin–orbit coupling in the valence edge. It and the interface energy are means of the cell's two interfaces. The interface energy is against the bulk semiconductor and the strained contact, whose strain energy is the learned potential's, at the chemical potentials given, which are in the middle of any range that is left free, and against the pure element for any added atoms. That with no reservoir has each cell at the potentials that favour it least, of those that the two crystals allow. A relaxation has settled once its forces are under 0.12 eV/Å and the next step promises under 0.03 eV, or once they are under 0.35 eV/Å and two steps have gained under 0.03 eV.", "check_against_measurements": {"summary": "This method failed its comparison with measurements on such contacts. Against published hole barriers of 38 contacts on bare or terminated diamond, it was 0.62 eV off (root mean square), and 0.31 eV too high on average. The difference between two contacts or terminations was 0.66 eV off, which ties with the 0.67 eV of predicting none. Compounds and interface energies are unchecked. That comparison came before terminated faces were made to keep their order, and a rerun of most of those cases was no better. The calculated gap is 5.30 eV, against a measured 5.47 (as quoted by Baumann and Nemanich, Journal of Applied Physics 83, 2072, 1998). So these values are this method's, and aren't known to be a real contact's.", "properties": {}}, "notes": ["every interface is clean and at 0 K; the search lets the outer 3 to 4 Å of each crystal mix, which for a reactive metal can take up most or all of the contact, as that may be only 11 Å thick", "the search is short and can miss the lowest arrangement, and the barriers have no image lowering or band bending", "the k-mesh is shifted to leave out the zone's centre, so states at a band's very edge aren't sampled; a negative barrier means that the Fermi level lies in the band, and its size is rough", "VASP supplied the band edges' small steps from the k-mesh to the true extrema, and the spin–orbit shift", "each face has one terminating atom for each of its outer atoms, and the search favoured arrangements that keep that layer on it under the contact"], "caution": "Some of these results are doubtful; see the notes after them.", "electron_barrier_eV": 4.8, "hole_barrier_eV": 0.5, "hse06_band_gap_eV": 5.3, "interface_energy_J_per_m2": 0.61, "interface_energy_with_no_reservoir_J_per_m2": 0.61, "values_are": "means over the cells", "cells_without_a_result": 0, "barrier_standard_error_eV": 0.08, "barrier_standard_error_is": "from the 0.14 eV by which such a contact's cells usually scatter", "chemical_potentials_against_the_elements_eV": {"C": 0.0, "Co": -0.62, "Si": -0.31}, "cells": [{"contact_face": "(111)", "contact_strains_percent": [0.5, 0.5], "area_angstrom2": 49.4, "formula": "C180H18Co20Si40", "electron_barrier_eV": 4.82, "hole_barrier_eV": 0.48, "interface_energy_J_per_m2": 0.64, "rough_electron_barriers_at_the_semiconductors_upper_and_lower_faces_from_the_field_in_its_middle_eV": [4.9, 4.73], "k_mesh": [4, 4, 1], "largest_force_eV_per_angstrom": 0.124, "relaxation_settled": true, "thickest_mixed_layer_angstrom": 0.0, "contact_atoms": 60, "contact_atoms_over_3.6_angstrom_from_the_semiconductors": 60, "structure_from_the_learned_potential": {"lattice_angstrom": [[7.553, 0.0, 0.0], [-3.777, 6.541, 0.0], [3.345, -1.318, 40.644]], "species": ["Si", "Si", "Si", "Si", "Si", "Si", "Si", "Si", "Co", "Co", "Co", "Co", "Si", "Si", "Si", "Si", "H", "H", "H", "H", "H", "H", "H", "H", "H", "C", "C", "C", "C", "C", "C", "C", "C", "C", "C", "C", "C", "C", "C", "C", "C", "C", "C", "C", "C", "C", "C", "C", "C", "C", "C", "C", "C", "C", "C", "C", "C", "C", "C", "C", "C", "C", "C", "C", "C", "C", "C", "C", "C", "C", "C", "C", "C", "C", "C", "C", "C", "C", "C", "C", "C", "C", "C", "C", "C", "C", "C", "C", "C", "C", "C", "C", "C", "C", "C", "C", "C", "C", "C", "C", "C", "C", "C", "C", "C", "C", "C", "C", "C", "C", "C", "C", "C", "C", "C", "C", "C", "C", "C", "C", "C", "C", "C", "C", "C", "C", "C", "C", "C", "C", "C", "C", "C", "C", "C", "C", "C", "C", "C", "C", "C", "C", "C", "C", "C", "C", "C", "C", "C", "C", "C", "C", "C", "C", "C", "C", "C", "C", "C", "C", "C", "C", "C", "C", "C", "C", "C", "C", "C", "C", "C", "C", "C", "C", "C", "C", "C", "C", "C", "C", "C", "C", "C", "C", "C", "C", "C", "C", "C", "C", "C", "C", "C", "C", "C", "C", "C", "C", "C", "C", "C", "C", "C", "C", "C", "H", "H", "H", "H", "H", "H", "H", "H", "H", "Si", "Si", "Si", "Si", "Co", "Co", "Co", "Co", "Si", "Si", "Si", "Si", "Si", "Si", "Si", "Si", "Co", "Co", "Co", "Co", "Si", "Si", "Si", "Si", "Si", "Si", "Si", "Si", "Co", "Co", "Co", "Co", "Si", "Si", "Si", "Si", "Si", "Si", "Si", "Si", "Co", "Co", "Co", "Co"], "cartesian_positions_angstrom": [[3.111, 4.681, -17.512], [1.223, 1.41, -17.512], [-0.665, 4.681, -17.512], [5.0, 1.41, -17.507], [1.223, 3.587, -15.992], [6.887, 0.317, -15.989], [3.113, 0.317, -15.989], [5.0, 3.586, -15.989], [3.11, 4.674, -15.216], [1.222, 1.404, -15.216], [-0.665, 4.674, -15.215], [4.999, 1.404, -15.207], [-2.554, 5.767, -14.628], [-0.663, 2.498, -14.622], [3.108, 2.498, -14.622], [1.223, 5.764, -14.622], [-2.527, 4.351, -11.605], [-1.259, 2.17, -11.605], [2.511, 4.366, -11.607], [3.775, 6.547, -11.608], [-1.271, 6.543, -11.613], [-0.003, 4.376, -11.605], [1.256, 2.188, -11.606], [3.78, 2.169, -11.612], [1.254, 6.563, -11.605], [-2.518, 4.364, -10.506], [-1.262, 2.18, -10.506], [-0.004, 4.362, -10.505], [-1.264, 6.539, -10.512], [3.774, 6.54, -10.507], [2.512, 4.362, -10.507], [1.255, 2.18, -10.506], [5.034, 0.002, -10.505], [3.775, 2.178, -10.512], [2.516, 2.905, -10.021], [6.293, 0.725, -10.021], [3.773, 5.084, -10.022], [3.773, 0.724, -10.022], [-0.002, 2.906, -10.019], [5.031, 2.91, -10.021], [1.256, 0.726, -10.022], [1.255, 5.089, -10.019], [-1.26, 5.088, -10.02], [2.515, 2.908, -8.476], [6.29, 0.727, -8.476], [3.774, 5.086, -8.478], [-0.003, 2.907, -8.476], [5.032, 2.905, -8.474], [3.773, 0.726, -8.476], [1.255, 5.085, -8.476], [1.257, 0.726, -8.477], [-1.261, 5.088, -8.478], [1.256, 3.633, -7.963], [-0.002, 5.812, -7.964], [5.032, 1.451, -7.96], [-1.263, 3.635, -7.962], [-2.521, 5.812, -7.962], [2.513, 5.813, -7.963], [-0.003, 1.453, -7.962], [2.514, 1.454, -7.964], [3.774, 3.634, -7.962], [1.255, 3.634, -6.425], [-1.26, 3.631, -6.421], [-0.002, 5.816, -6.423], [5.035, 1.454, -6.422], [3.775, 3.634, -6.423], [-2.522, 5.816, -6.421], [2.516, 1.452, -6.423], [2.517, 5.816, -6.421], [-0.004, 1.452, -6.421], [6.292, 2.179, -5.906], [7.551, 0.001, -5.908], [5.033, 0.001, -5.91], [-1.262, 6.539, -5.91], [2.514, 4.36, -5.911], [-0.003, 4.361, -5.904], [-2.519, 4.361, -5.911], [3.775, 2.18, -5.909], [1.255, 2.18, -5.912], [-1.258, 2.183, -4.364], [-3.778, 6.54, -4.367], [2.516, 4.36, -4.367], [2.518, -0.0, -4.368], [3.773, 2.184, -4.367], [5.035, 4.361, -4.371], [-0.001, 4.364, -4.362], [1.259, 2.179, -4.37], [5.033, -0.007, -4.369], [5.033, 2.908, -3.851], [3.777, 5.086, -3.849], [6.289, 0.725, -3.854], [0.003, 2.908, -3.853], [-1.262, 5.088, -3.851], [1.26, 0.726, -3.852], [2.514, 2.906, -3.85], [1.258, 5.086, -3.848], [3.778, 0.728, -3.854], [5.036, 2.907, -2.313], [3.777, 5.088, -2.313], [6.294, 0.727, -2.313], [0.0, 2.907, -2.313], [-1.259, 5.088, -2.313], [1.259, 0.727, -2.313], [2.518, 2.907, -2.313], [1.259, 5.088, -2.313], [3.777, 0.727, -2.313], [-1.259, 3.634, -1.799], [-2.518, 5.814, -1.799], [0.0, 1.454, -1.799], [1.259, 3.634, -1.799], [0.0, 5.814, -1.799], [2.518, 1.454, -1.799], [3.777, 3.634, -1.799], [2.518, 5.814, -1.799], [5.036, 1.454, -1.799], [-1.259, 3.634, -0.257], [-2.518, 5.814, -0.257], [0.0, 1.454, -0.257], [1.259, 3.634, -0.257], [0.0, 5.814, -0.257], [2.518, 1.454, -0.257], [3.777, 3.634, -0.257], [2.518, 5.814, -0.257], [5.036, 1.454, -0.257], [0.0, 4.361, 0.257], [-1.259, 6.541, 0.257], [1.259, 2.18, 0.257], [2.518, 4.361, 0.257], [1.259, 6.541, 0.257], [3.777, 2.18, 0.257], [5.036, 4.361, 0.257], [0.0, 0.0, 0.257], [-1.259, 2.18, 0.257], [0.0, 4.361, 1.799], [-1.259, 6.541, 1.799], [1.259, 2.18, 1.799], [2.518, 4.361, 1.799], [1.259, 6.541, 1.799], [3.777, 2.18, 1.799], [5.036, 4.361, 1.799], [0.0, 0.0, 1.799], [-1.259, 2.18, 1.799], [1.259, 5.088, 2.313], [3.777, 0.727, 2.313], [2.518, 2.907, 2.313], [3.777, 5.088, 2.313], [6.294, 0.727, 2.313], [5.036, 2.907, 2.313], [-1.259, 5.088, 2.313], [1.259, 0.727, 2.313], [0.0, 2.907, 2.313], [1.255, 5.089, 3.85], [3.773, 0.73, 3.852], [2.514, 2.911, 3.85], [3.772, 5.09, 3.849], [6.292, 0.73, 3.852], [5.031, 2.91, 3.852], [-1.262, 5.091, 3.851], [1.255, 0.73, 3.851], [-0.003, 2.911, 3.852], [2.514, 5.816, 4.361], [2.514, 1.458, 4.362], [-2.522, 5.816, 4.36], [3.772, 3.638, 4.361], [-0.002, 5.816, 4.361], [-1.263, 3.637, 4.361], [1.257, 3.636, 4.362], [-0.003, 1.457, 4.364], [5.032, 1.456, 4.365], [2.516, 1.455, 5.905], [2.514, 5.816, 5.903], [3.774, 3.635, 5.903], [-1.263, 3.635, 5.904], [-2.52, 5.816, 5.903], [-0.004, 1.455, 5.906], [1.256, 3.636, 5.904], [-0.004, 5.816, 5.904], [5.031, 1.456, 5.907], [-0.004, 4.362, 6.416], [-1.262, 2.182, 6.416], [-3.779, 6.542, 6.415], [1.256, 6.542, 6.414], [1.256, 2.182, 6.415], [3.773, 2.183, 6.418], [2.516, 4.362, 6.416], [-1.262, 6.542, 6.416], [5.032, 4.363, 6.415], [6.288, 2.185, 7.957], [-3.782, 6.544, 7.957], [2.512, 4.364, 7.958], [1.252, 6.545, 7.956], [-0.005, 4.364, 7.958], [1.253, 2.186, 7.959], [-2.524, 4.363, 7.959], [3.772, 2.185, 7.959], [-1.262, 6.544, 7.959], [1.254, 0.73, 8.437], [6.289, 0.73, 8.435], [3.771, 5.091, 8.439], [1.254, 5.092, 8.439], [-0.007, 2.911, 8.441], [5.031, 2.91, 8.442], [3.772, 0.731, 8.44], [2.514, 2.91, 8.445], [-1.264, 5.09, 8.441], [6.291, 0.727, 9.534], [1.25, 0.734, 9.538], [1.26, 5.091, 9.538], [3.769, 5.092, 9.538], [-0.001, 2.909, 9.542], [5.034, 2.917, 9.542], [3.774, 0.729, 9.54], [2.52, 2.911, 9.545], [-1.265, 5.089, 9.542], [4.565, 4.458, 12.583], [0.784, 4.457, 12.586], [6.451, 1.19, 12.587], [2.674, 1.187, 12.588], [2.675, 5.546, 13.17], [4.564, 2.275, 13.176], [0.787, 2.274, 13.177], [-1.101, 5.545, 13.179], [4.565, 0.095, 13.952], [2.676, 3.367, 13.953], [0.787, 0.095, 13.953], [-1.101, 3.367, 13.955], [2.678, 5.549, 15.468], [0.79, 2.278, 15.472], [4.566, 2.278, 15.472], [-1.098, 5.549, 15.473], [2.676, 3.368, 16.243], [4.564, 0.096, 16.243], [-1.101, 3.367, 16.245], [0.786, 0.096, 16.243], [6.454, 1.187, 17.007], [4.565, 4.458, 17.007], [2.677, 1.187, 17.006], [0.789, 4.458, 17.008], [2.679, 3.365, 18.549], [4.568, 0.094, 18.549], [-1.097, 3.365, 18.55], [0.791, 0.094, 18.549], [0.788, 4.453, 19.304], [2.677, 1.182, 19.302], [4.565, 4.453, 19.303], [6.453, 1.182, 19.303], [4.567, 2.274, 20.058], [2.679, 5.545, 20.059], [0.791, 2.274, 20.059], [-1.098, 5.545, 20.059], [0.793, 4.454, 21.602], [2.681, 1.183, 21.601], [4.569, 4.454, 21.601], [6.458, 1.183, 21.601], [-1.099, 5.543, 22.363], [0.79, 2.271, 22.364], [2.679, 5.543, 22.364], [4.567, 2.272, 22.361]]}, "structure_relaxed_in_r2scan": {"lattice_angstrom": [[7.553, 0.0, 0.0], [-3.777, 6.541, 0.0], [3.228, -1.246, 40.651]], "species": ["Si", "Si", "Si", "Si", "Si", "Si", "Si", "Si", "Co", "Co", "Co", "Co", "Si", "Si", "Si", "Si", "H", "H", "H", "H", "H", "H", "H", "H", "H", "C", "C", "C", "C", "C", "C", "C", "C", "C", "C", "C", "C", "C", "C", "C", "C", "C", "C", "C", "C", "C", "C", "C", "C", "C", "C", "C", "C", "C", "C", "C", "C", "C", "C", "C", "C", "C", "C", "C", "C", "C", "C", "C", "C", "C", "C", "C", "C", "C", "C", "C", "C", "C", "C", "C", "C", "C", "C", "C", "C", "C", "C", "C", "C", "C", "C", "C", "C", "C", "C", "C", "C", "C", "C", "C", "C", "C", "C", "C", "C", "C", "C", "C", "C", "C", "C", "C", "C", "C", "C", "C", "C", "C", "C", "C", "C", "C", "C", "C", "C", "C", "C", "C", "C", "C", "C", "C", "C", "C", "C", "C", "C", "C", "C", "C", "C", "C", "C", "C", "C", "C", "C", "C", "C", "C", "C", "C", "C", "C", "C", "C", "C", "C", "C", "C", "C", "C", "C", "C", "C", "C", "C", "C", "C", "C", "C", "C", "C", "C", "C", "C", "C", "C", "C", "C", "C", "C", "C", "C", "C", "C", "C", "C", "C", "C", "C", "C", "C", "C", "C", "C", "C", "C", "C", "C", "C", "C", "C", "C", "C", "H", "H", "H", "H", "H", "H", "H", "H", "H", "Si", "Si", "Si", "Si", "Co", "Co", "Co", "Co", "Si", "Si", "Si", "Si", "Si", "Si", "Si", "Si", "Co", "Co", "Co", "Co", "Si", "Si", "Si", "Si", "Si", "Si", "Si", "Si", "Co", "Co", "Co", "Co", "Si", "Si", "Si", "Si", "Si", "Si", "Si", "Si", "Co", "Co", "Co", "Co"], "cartesian_positions_angstrom": [[3.139, 4.662, -17.547], [1.25, 1.391, -17.547], [-0.638, 4.662, -17.547], [5.027, 1.391, -17.548], [1.212, 3.594, -16.013], [6.877, 0.323, -16.013], [3.1, 0.323, -16.013], [4.988, 3.594, -16.013], [3.089, 4.69, -15.252], [1.201, 1.419, -15.253], [-0.687, 4.69, -15.253], [4.978, 1.419, -15.253], [-2.58, 5.783, -14.642], [-0.691, 2.512, -14.644], [3.085, 2.512, -14.643], [1.197, 5.782, -14.643], [-2.521, 4.359, -11.62], [-1.262, 2.181, -11.616], [2.515, 4.362, -11.615], [3.773, 6.543, -11.618], [-1.263, 6.542, -11.616], [-0.006, 4.363, -11.617], [1.255, 2.18, -11.621], [3.775, 2.18, -11.61], [1.256, 6.546, -11.618], [-2.523, 4.361, -10.519], [-1.262, 2.182, -10.515], [-0.003, 4.362, -10.516], [-1.262, 6.543, -10.515], [3.772, 6.542, -10.516], [2.514, 4.361, -10.514], [1.255, 2.181, -10.52], [5.033, 0.002, -10.517], [3.774, 2.182, -10.509], [2.513, 2.906, -10.028], [6.291, 0.728, -10.026], [3.774, 5.088, -10.027], [3.775, 0.727, -10.025], [-0.002, 2.907, -10.028], [5.034, 2.908, -10.025], [1.255, 0.728, -10.028], [1.256, 5.09, -10.028], [-1.263, 5.087, -10.03], [2.514, 2.909, -8.481], [6.289, 0.728, -8.479], [3.774, 5.087, -8.479], [-0.003, 2.908, -8.481], [5.033, 2.909, -8.479], [3.774, 0.728, -8.478], [1.256, 5.089, -8.481], [1.257, 0.73, -8.48], [-1.262, 5.088, -8.482], [1.257, 3.635, -7.965], [-0.003, 5.814, -7.965], [5.032, 1.456, -7.965], [-1.26, 3.634, -7.966], [-2.519, 5.815, -7.968], [2.517, 5.814, -7.966], [-0.003, 1.454, -7.966], [2.517, 1.455, -7.964], [3.775, 3.633, -7.965], [1.256, 3.634, -6.424], [-1.263, 3.635, -6.425], [-0.002, 5.817, -6.424], [5.031, 1.455, -6.425], [3.775, 3.636, -6.424], [-2.52, 5.815, -6.426], [2.515, 1.456, -6.424], [2.515, 5.814, -6.425], [-0.002, 1.455, -6.425], [6.292, 2.181, -5.91], [7.552, 0.0, -5.911], [5.035, 0.001, -5.909], [-1.261, 6.542, -5.91], [2.517, 4.36, -5.909], [-0.002, 4.361, -5.911], [-2.519, 4.362, -5.908], [3.775, 2.182, -5.909], [1.257, 2.181, -5.906], [-1.26, 2.179, -4.37], [-3.778, 6.542, -4.37], [2.518, 4.362, -4.368], [2.515, 0.001, -4.369], [3.777, 2.18, -4.369], [5.034, 4.363, -4.367], [-0.002, 4.361, -4.37], [1.256, 2.18, -4.365], [5.036, 0.002, -4.368], [5.036, 2.908, -3.854], [3.776, 5.089, -3.853], [6.296, 0.726, -3.852], [-0.002, 2.906, -3.853], [-1.258, 5.088, -3.853], [1.258, 0.726, -3.852], [2.519, 2.906, -3.855], [1.259, 5.088, -3.854], [3.776, 0.726, -3.854], [5.036, 2.907, -2.313], [3.777, 5.088, -2.313], [6.294, 0.727, -2.313], [0.0, 2.907, -2.313], [-1.259, 5.088, -2.313], [1.259, 0.727, -2.313], [2.518, 2.907, -2.313], [1.259, 5.088, -2.313], [3.777, 0.727, -2.313], [-1.259, 3.634, -1.799], [-2.518, 5.814, -1.799], [0.0, 1.454, -1.799], [1.259, 3.634, -1.799], [0.0, 5.814, -1.799], [2.518, 1.454, -1.799], [3.777, 3.634, -1.799], [2.518, 5.814, -1.799], [5.036, 1.454, -1.799], [-1.259, 3.634, -0.257], [-2.518, 5.814, -0.257], [0.0, 1.454, -0.257], [1.259, 3.634, -0.257], [0.0, 5.814, -0.257], [2.518, 1.454, -0.257], [3.777, 3.634, -0.257], [2.518, 5.814, -0.257], [5.036, 1.454, -0.257], [0.0, 4.361, 0.257], [-1.259, 6.541, 0.257], [1.259, 2.18, 0.257], [2.518, 4.361, 0.257], [1.259, 6.541, 0.257], [3.777, 2.18, 0.257], [5.036, 4.361, 0.257], [0.0, 0.0, 0.257], [-1.259, 2.18, 0.257], [0.0, 4.361, 1.799], [-1.259, 6.541, 1.799], [1.259, 2.18, 1.799], [2.518, 4.361, 1.799], [1.259, 6.541, 1.799], [3.777, 2.18, 1.799], [5.036, 4.361, 1.799], [0.0, 0.0, 1.799], [-1.259, 2.18, 1.799], [1.259, 5.088, 2.313], [3.777, 0.727, 2.313], [2.518, 2.907, 2.313], [3.777, 5.088, 2.313], [6.294, 0.727, 2.313], [5.036, 2.907, 2.313], [-1.259, 5.088, 2.313], [1.259, 0.727, 2.313], [0.0, 2.907, 2.313], [1.256, 5.089, 3.854], [3.774, 0.728, 3.853], [2.516, 2.908, 3.854], [3.775, 5.09, 3.854], [6.292, 0.729, 3.853], [5.034, 2.908, 3.853], [-1.261, 5.089, 3.853], [1.257, 0.728, 3.854], [-0.003, 2.909, 3.853], [2.516, 5.816, 4.368], [2.518, 1.453, 4.369], [-2.518, 5.815, 4.37], [3.777, 3.634, 4.369], [-0.002, 5.816, 4.37], [-1.261, 3.635, 4.37], [1.258, 3.634, 4.369], [-0.001, 1.454, 4.367], [5.034, 1.454, 4.367], [2.516, 1.455, 5.91], [2.516, 5.816, 5.91], [3.775, 3.636, 5.91], [-1.26, 3.635, 5.91], [-2.52, 5.816, 5.91], [-0.002, 1.454, 5.908], [1.258, 3.634, 5.91], [-0.002, 5.815, 5.911], [5.034, 1.453, 5.908], [0.001, 4.36, 6.424], [-1.259, 2.18, 6.424], [-3.777, 6.542, 6.424], [1.259, 6.541, 6.424], [1.258, 2.18, 6.424], [3.777, 2.181, 6.422], [2.517, 4.361, 6.423], [-1.259, 6.542, 6.424], [5.036, 4.362, 6.423], [6.294, 2.181, 7.971], [-3.778, 6.544, 7.971], [2.516, 4.363, 7.969], [1.258, 6.544, 7.971], [-0.001, 4.362, 7.971], [1.257, 2.182, 7.97], [-2.52, 4.363, 7.97], [3.775, 2.181, 7.97], [-1.261, 6.543, 7.971], [1.258, 0.729, 8.461], [6.294, 0.728, 8.461], [3.775, 5.089, 8.458], [1.258, 5.09, 8.458], [-0.0, 2.908, 8.46], [5.034, 2.908, 8.457], [3.776, 0.727, 8.459], [2.516, 2.909, 8.458], [-1.26, 5.089, 8.459], [6.292, 0.726, 9.562], [1.257, 0.728, 9.562], [1.258, 5.092, 9.559], [3.772, 5.092, 9.56], [-0.001, 2.908, 9.562], [5.035, 2.905, 9.558], [3.777, 0.726, 9.56], [2.517, 2.909, 9.559], [-1.258, 5.091, 9.56], [4.641, 4.411, 12.593], [0.864, 4.411, 12.592], [6.529, 1.14, 12.593], [2.752, 1.141, 12.591], [2.749, 5.503, 13.202], [4.637, 2.233, 13.202], [0.86, 2.233, 13.202], [-1.028, 5.503, 13.201], [4.627, 0.058, 13.962], [2.739, 3.328, 13.962], [0.851, 0.058, 13.962], [-1.038, 3.329, 13.963], [2.703, 5.53, 15.497], [0.815, 2.26, 15.497], [4.592, 2.26, 15.497], [-1.073, 5.53, 15.497], [2.698, 3.353, 16.256], [4.586, 0.082, 16.256], [-1.079, 3.353, 16.256], [0.81, 0.082, 16.256], [6.47, 1.175, 16.996], [4.582, 4.446, 16.996], [2.693, 1.175, 16.996], [0.805, 4.446, 16.996], [2.659, 3.376, 18.566], [4.547, 0.106, 18.566], [-1.118, 3.376, 18.566], [0.77, 0.106, 18.566], [0.76, 4.472, 19.3], [2.649, 1.201, 19.3], [4.537, 4.472, 19.3], [6.425, 1.201, 19.3], [4.527, 2.297, 20.033], [2.639, 5.568, 20.033], [0.751, 2.297, 20.033], [-1.138, 5.568, 20.033], [0.713, 4.499, 21.604], [2.601, 1.228, 21.604], [4.49, 4.499, 21.604], [6.378, 1.228, 21.603], [-1.181, 5.593, 22.343], [0.707, 2.322, 22.343], [2.595, 5.593, 22.343], [4.483, 2.322, 22.343]]}}, {"contact_face": "(111)", "contact_strains_percent": [2.3, 2.3], "area_angstrom2": 38.4, "formula": "C154H14Co15Si30", "electron_barrier_eV": 4.77, "hole_barrier_eV": 0.53, "interface_energy_J_per_m2": 0.6, "k_mesh": [6, 6, 1], "largest_force_eV_per_angstrom": 0.246, "relaxation_settled": true, "thickest_mixed_layer_angstrom": 0.0, "contact_atoms": 45, "contact_atoms_over_3.6_angstrom_from_the_semiconductors": 45, "structure_from_the_learned_potential": {"lattice_angstrom": [[-1.259, 6.541, 0.0], [-5.035, -4.361, 0.0], [-0.765, 0.894, 42.437]], "species": ["Si", "Si", "Si", "Si", "Si", "Si", "Co", "Co", "Co", "Si", "Si", "Si", "H", "H", "H", "H", "H", "H", "H", "C", "C", "C", "C", "C", "C", "C", "C", "C", "C", "C", "C", "C", "C", "C", "C", "C", "C", "C", "C", "C", "C", "C", "C", "C", "C", "C", "C", "C", "C", "C", "C", "C", "C", "C", "C", "C", "C", "C", "C", "C", "C", "C", "C", "C", "C", "C", "C", "C", "C", "C", "C", "C", "C", "C", "C", "C", "C", "C", "C", "C", "C", "C", "C", "C", "C", "C", "C", "C", "C", "C", "C", "C", "C", "C", "C", "C", "C", "C", "C", "C", "C", "C", "C", "C", "C", "C", "C", "C", "C", "C", "C", "C", "C", "C", "C", "C", "C", "C", "C", "C", "C", "C", "C", "C", "C", "C", "C", "C", "C", "C", "C", "C", "C", "C", "C", "C", "C", "C", "C", "C", "C", "C", "C", "C", "C", "C", "C", "C", "C", "C", "C", "C", "C", "C", "C", "C", "C", "C", "C", "C", "C", "C", "C", "C", "C", "C", "C", "C", "C", "C", "C", "C", "C", "H", "H", "H", "H", "H", "H", "H", "Si", "Si", "Si", "Co", "Co", "Co", "Si", "Si", "Si", "Si", "Si", "Si", "Co", "Co", "Co", "Si", "Si", "Si", "Si", "Si", "Si", "Co", "Co", "Co", "Si", "Si", "Si", "Si", "Si", "Si", "Co", "Co", "Co"], "cartesian_positions_angstrom": [[-2.18, 4.912, -17.458], [-3.439, 1.278, -17.457], [-4.698, -2.356, -17.456], [-3.86, 3.452, -15.901], [-5.118, -0.183, -15.902], [-1.341, 0.545, -15.9], [-2.18, 4.904, -15.171], [-3.44, 1.269, -15.171], [-4.699, -2.365, -15.168], [-3.02, -0.909, -14.601], [-5.536, 1.998, -14.601], [-1.763, 2.726, -14.601], [-3.779, 2.18, -11.604], [-5.034, 0.0, -11.608], [-2.515, 4.364, -11.606], [-6.298, 2.183, -11.6], [-2.52, -0.006, -11.601], [-1.262, 2.184, -11.6], [-3.781, -2.183, -11.604], [-3.782, 2.18, -10.503], [-5.038, 0.0, -10.507], [-2.521, 4.36, -10.505], [-6.299, 2.18, -10.5], [-1.262, 2.181, -10.499], [-2.52, -0.001, -10.501], [-3.781, -2.181, -10.504], [-2.523, 2.907, -10.017], [-1.262, 5.086, -10.017], [-5.038, -1.453, -10.015], [-1.263, 0.728, -10.011], [-3.779, 0.726, -10.016], [-5.04, 2.907, -10.016], [-2.521, -1.455, -10.017], [-3.778, 0.725, -8.473], [-1.259, 5.086, -8.474], [-5.035, 2.908, -8.474], [-1.26, 0.728, -8.468], [-5.034, -1.454, -8.471], [-2.52, 2.905, -8.474], [-2.515, -1.454, -8.474], [-3.777, 3.633, -7.956], [-1.258, -0.727, -7.958], [-5.035, -2.907, -7.957], [-5.036, 1.454, -7.962], [-3.775, -0.729, -7.959], [-1.26, 3.632, -7.96], [-2.522, 1.452, -7.956], [-3.778, 3.634, -6.415], [-1.258, -0.728, -6.417], [-5.037, 1.456, -6.421], [-5.037, -2.905, -6.415], [-3.776, -0.727, -6.417], [-2.518, 1.454, -6.414], [-1.259, 3.634, -6.419], [-5.036, 0.002, -5.911], [-2.517, -0.001, -5.904], [-1.261, 2.182, -5.903], [-3.778, 2.18, -5.907], [-2.518, 4.36, -5.904], [-6.295, 2.181, -5.906], [-3.777, -2.18, -5.903], [-2.519, 0.004, -4.364], [-5.036, 0.001, -4.371], [-1.258, 2.183, -4.363], [-3.779, 2.182, -4.368], [-2.518, 4.36, -4.364], [-5.037, -4.361, -4.366], [-3.775, -2.18, -4.363], [-5.034, -1.451, -3.853], [-1.258, 5.088, -3.853], [-3.78, 0.728, -3.854], [-5.038, 2.907, -3.854], [-1.259, 0.728, -3.853], [-2.52, 2.906, -3.854], [-2.517, -1.451, -3.854], [-5.036, -1.454, -2.313], [-1.259, 5.088, -2.313], [-3.777, 0.727, -2.313], [-5.036, 2.907, -2.313], [-1.259, 0.727, -2.313], [-2.518, 2.907, -2.313], [-2.518, -1.454, -2.313], [-3.777, -0.727, -1.799], [-5.036, 1.454, -1.799], [-2.518, 1.454, -1.799], [-3.777, 3.634, -1.799], [-5.036, -2.907, -1.799], [-1.259, 3.634, -1.799], [-1.259, -0.727, -1.799], [-3.777, -0.727, -0.257], [-5.036, 1.454, -0.257], [-2.518, 1.454, -0.257], [-3.777, 3.634, -0.257], [-5.036, -2.907, -0.257], [-1.259, 3.634, -0.257], [-1.259, -0.727, -0.257], [-2.518, 0.0, 0.257], [-3.777, 2.18, 0.257], [-1.259, 2.18, 0.257], [-2.518, 4.361, 0.257], [-3.777, -2.18, 0.257], [-5.036, 0.0, 0.257], [-1.259, 6.541, 0.257], [-2.518, 0.0, 1.799], [-3.777, 2.18, 1.799], [-1.259, 2.18, 1.799], [-2.518, 4.361, 1.799], [-3.777, -2.18, 1.799], [-5.036, 0.0, 1.799], [-1.259, 6.541, 1.799], [-1.259, 0.727, 2.313], [-2.518, 2.907, 2.313], [-5.036, -1.454, 2.313], [-1.259, 5.088, 2.313], [-2.518, -1.454, 2.313], [-3.777, 0.727, 2.313], [-5.036, 2.907, 2.313], [-1.26, 0.726, 3.852], [-2.517, 2.908, 3.854], [-5.035, -1.454, 3.853], [-1.258, 5.089, 3.853], [-2.518, -1.452, 3.854], [-3.777, 0.726, 3.853], [-5.036, 2.909, 3.854], [-2.52, 1.454, 4.368], [-1.258, 3.635, 4.366], [-5.034, 1.456, 4.367], [-3.777, -0.727, 4.37], [-5.037, -2.907, 4.371], [-1.258, -0.727, 4.372], [-3.776, 3.635, 4.368], [-1.258, -0.727, 5.91], [-1.256, 3.634, 5.907], [-3.777, -0.725, 5.91], [-2.516, 1.453, 5.908], [-5.036, 1.454, 5.908], [-5.033, -2.905, 5.911], [-3.775, 3.633, 5.908], [-3.775, 2.18, 6.42], [-5.035, 0.002, 6.424], [-0.0, 0.001, 6.422], [-2.516, 0.0, 6.422], [-3.773, -2.179, 6.42], [-2.516, 4.36, 6.42], [-1.258, 2.18, 6.422], [-6.295, 2.181, 7.963], [-3.778, 2.18, 7.961], [-3.776, -2.181, 7.962], [-1.258, 2.18, 7.964], [-2.518, 0.002, 7.964], [-5.036, 0.002, 7.964], [-2.518, 4.36, 7.962], [-1.258, 0.727, 8.482], [-5.033, -1.453, 8.48], [-5.036, 2.907, 8.478], [-1.26, 5.087, 8.478], [-2.517, -1.453, 8.476], [-3.777, 0.728, 8.48], [-2.518, 2.906, 8.476], [-5.035, -1.452, 10.022], [-1.261, 0.727, 10.025], [-5.037, 2.908, 10.021], [-3.778, 0.729, 10.024], [-1.262, 5.088, 10.021], [-2.52, -1.453, 10.019], [-2.518, 2.907, 10.019], [-5.037, -2.906, 10.507], [-3.777, -0.725, 10.508], [-1.262, -0.728, 10.51], [-1.26, 3.634, 10.509], [-5.039, 1.455, 10.509], [-3.777, 3.634, 10.505], [-2.52, 1.455, 10.512], [-5.031, -2.909, 11.607], [-3.776, -0.726, 11.607], [-1.262, -0.727, 11.611], [-5.037, 1.454, 11.609], [-1.257, 3.639, 11.609], [-3.779, 3.635, 11.605], [-2.517, 1.454, 11.613], [-3.789, 0.002, 14.599], [-2.529, 3.633, 14.599], [-5.048, -3.636, 14.6], [-3.368, -2.183, 15.168], [-5.885, 0.723, 15.172], [-2.108, 1.45, 15.174], [-5.465, -1.456, 15.903], [-4.207, 2.179, 15.903], [-1.69, -0.73, 15.904], [-3.366, -2.18, 17.456], [-5.884, 0.727, 17.457], [-2.107, 1.454, 17.459], [-5.466, -1.455, 18.2], [-1.69, -0.729, 18.2], [-4.207, 2.179, 18.2], [-2.527, 3.633, 18.925], [-3.786, -0.001, 18.925], [-5.045, -3.635, 18.925], [-5.464, -1.458, 20.501], [-1.687, -0.732, 20.501], [-4.205, 2.176, 20.501], [-2.528, 3.626, 21.219], [-3.787, -0.008, 21.219], [-5.046, -3.642, 21.219], [-3.366, -2.186, 21.939], [-5.884, 0.721, 21.939], [-2.107, 1.448, 21.939], [-2.525, 3.627, 23.515], [-3.784, -0.007, 23.516], [-5.043, -3.641, 23.515], [-3.366, -2.189, 24.239], [-5.884, 0.717, 24.238], [-2.107, 1.445, 24.239]]}, "structure_relaxed_in_r2scan": {"lattice_angstrom": [[-1.259, 6.541, 0.0], [-5.035, -4.361, 0.0], [-0.866, 0.934, 42.432]], "species": ["Si", "Si", "Si", "Si", "Si", "Si", "Co", "Co", "Co", "Si", "Si", "Si", "H", "H", "H", "H", "H", "H", "H", "C", "C", "C", "C", "C", "C", "C", "C", "C", "C", "C", "C", "C", "C", "C", "C", "C", "C", "C", "C", "C", "C", "C", "C", "C", "C", "C", "C", "C", "C", "C", "C", "C", "C", "C", "C", "C", "C", "C", "C", "C", "C", "C", "C", "C", "C", "C", "C", "C", "C", "C", "C", "C", "C", "C", "C", "C", "C", "C", "C", "C", "C", "C", "C", "C", "C", "C", "C", "C", "C", "C", "C", "C", "C", "C", "C", "C", "C", "C", "C", "C", "C", "C", "C", "C", "C", "C", "C", "C", "C", "C", "C", "C", "C", "C", "C", "C", "C", "C", "C", "C", "C", "C", "C", "C", "C", "C", "C", "C", "C", "C", "C", "C", "C", "C", "C", "C", "C", "C", "C", "C", "C", "C", "C", "C", "C", "C", "C", "C", "C", "C", "C", "C", "C", "C", "C", "C", "C", "C", "C", "C", "C", "C", "C", "C", "C", "C", "C", "C", "C", "C", "C", "C", "C", "H", "H", "H", "H", "H", "H", "H", "Si", "Si", "Si", "Co", "Co", "Co", "Si", "Si", "Si", "Si", "Si", "Si", "Co", "Co", "Co", "Si", "Si", "Si", "Si", "Si", "Si", "Co", "Co", "Co", "Si", "Si", "Si", "Si", "Si", "Si", "Co", "Co", "Co"], "cartesian_positions_angstrom": [[-2.151, 4.899, -17.461], [-3.409, 1.266, -17.461], [-4.668, -2.369, -17.461], [-3.884, 3.464, -15.922], [-5.142, -0.17, -15.922], [-1.366, 0.557, -15.922], [-2.2, 4.916, -15.196], [-3.46, 1.282, -15.197], [-4.719, -2.352, -15.197], [-3.029, -0.903, -14.6], [-5.546, 2.005, -14.599], [-1.77, 2.732, -14.599], [-3.782, 2.181, -11.613], [-5.039, 0.002, -11.625], [-2.523, 4.36, -11.612], [-6.298, 2.182, -11.608], [-2.525, 0.004, -11.613], [-1.26, 2.181, -11.614], [-3.784, -2.178, -11.613], [-3.781, 2.183, -10.512], [-5.037, 0.003, -10.523], [-2.521, 4.361, -10.511], [-6.3, 2.182, -10.506], [-1.266, 2.183, -10.513], [-2.526, -0.0, -10.512], [-3.784, -2.18, -10.512], [-2.524, 2.908, -10.024], [-1.26, 5.087, -10.026], [-5.043, -1.449, -10.028], [-1.268, 0.729, -10.027], [-3.782, 0.73, -10.027], [-5.04, 2.908, -10.025], [-2.523, -1.454, -10.026], [-3.78, 0.726, -8.48], [-1.264, 5.091, -8.478], [-5.043, 2.905, -8.478], [-1.26, 0.728, -8.481], [-5.038, -1.452, -8.481], [-2.522, 2.909, -8.477], [-2.52, -1.451, -8.478], [-3.785, 3.635, -7.966], [-1.264, -0.722, -7.962], [-5.04, -2.903, -7.964], [-5.038, 1.452, -7.965], [-3.781, -0.726, -7.966], [-1.261, 3.637, -7.968], [-2.521, 1.454, -7.968], [-3.782, 3.633, -6.424], [-1.26, -0.726, -6.421], [-5.037, 1.455, -6.424], [-5.04, -2.905, -6.422], [-3.78, -0.724, -6.424], [-2.521, 1.454, -6.426], [-1.263, 3.635, -6.426], [-5.041, 0.002, -5.91], [-2.521, 0.002, -5.91], [-1.266, 2.183, -5.91], [-3.779, 2.18, -5.91], [-2.523, 4.361, -5.91], [-6.296, 2.182, -5.908], [-3.781, -2.177, -5.911], [-2.519, 0.002, -4.368], [-5.037, -0.001, -4.368], [-1.26, 2.18, -4.368], [-3.778, 2.182, -4.368], [-2.521, 4.362, -4.368], [-5.038, -4.36, -4.366], [-3.777, -2.182, -4.37], [-5.036, -1.455, -3.854], [-1.262, 5.088, -3.855], [-3.779, 0.729, -3.854], [-5.038, 2.908, -3.853], [-1.262, 0.728, -3.853], [-2.519, 2.91, -3.854], [-2.522, -1.452, -3.855], [-5.036, -1.454, -2.313], [-1.259, 5.088, -2.313], [-3.777, 0.727, -2.313], [-5.036, 2.907, -2.313], [-1.259, 0.727, -2.313], [-2.518, 2.907, -2.313], [-2.518, -1.454, -2.313], [-3.777, -0.727, -1.799], [-5.036, 1.454, -1.799], [-2.518, 1.454, -1.799], [-3.777, 3.634, -1.799], [-5.036, -2.907, -1.799], [-1.259, 3.634, -1.799], [-1.259, -0.727, -1.799], [-3.777, -0.727, -0.257], [-5.036, 1.454, -0.257], [-2.518, 1.454, -0.257], [-3.777, 3.634, -0.257], [-5.036, -2.907, -0.257], [-1.259, 3.634, -0.257], [-1.259, -0.727, -0.257], [-2.518, 0.0, 0.257], [-3.777, 2.18, 0.257], [-1.259, 2.18, 0.257], [-2.518, 4.361, 0.257], [-3.777, -2.18, 0.257], [-5.036, 0.0, 0.257], [-1.259, 6.541, 0.257], [-2.518, 0.0, 1.799], [-3.777, 2.18, 1.799], [-1.259, 2.18, 1.799], [-2.518, 4.361, 1.799], [-3.777, -2.18, 1.799], [-5.036, 0.0, 1.799], [-1.259, 6.541, 1.799], [-1.259, 0.727, 2.313], [-2.518, 2.907, 2.313], [-5.036, -1.454, 2.313], [-1.259, 5.088, 2.313], [-2.518, -1.454, 2.313], [-3.777, 0.727, 2.313], [-5.036, 2.907, 2.313], [-1.26, 0.723, 3.854], [-2.514, 2.906, 3.855], [-5.037, -1.457, 3.855], [-1.254, 5.089, 3.854], [-2.517, -1.453, 3.855], [-3.774, 0.722, 3.854], [-5.036, 2.909, 3.854], [-2.518, 1.453, 4.368], [-1.258, 3.636, 4.366], [-5.03, 1.456, 4.366], [-3.779, -0.73, 4.368], [-5.038, -2.91, 4.371], [-1.256, -0.73, 4.369], [-3.775, 3.633, 4.367], [-1.256, -0.731, 5.91], [-1.255, 3.631, 5.907], [-3.776, -0.73, 5.91], [-2.514, 1.446, 5.91], [-5.031, 1.454, 5.908], [-5.029, -2.908, 5.913], [-3.773, 3.628, 5.909], [-3.77, 2.177, 6.422], [-5.035, 0.001, 6.422], [0.001, -0.003, 6.422], [-2.516, -0.006, 6.426], [-3.77, -2.182, 6.424], [-2.516, 4.358, 6.423], [-1.258, 2.177, 6.423], [-6.292, 2.178, 7.963], [-3.77, 2.179, 7.964], [-3.774, -2.184, 7.966], [-1.254, 2.178, 7.966], [-2.515, -0.003, 7.968], [-5.032, -0.003, 7.963], [-2.513, 4.358, 7.966], [-1.254, 0.724, 8.48], [-5.031, -1.454, 8.482], [-5.032, 2.902, 8.476], [-1.255, 5.086, 8.476], [-2.514, -1.458, 8.479], [-3.776, 0.726, 8.478], [-2.513, 2.906, 8.479], [-5.026, -1.458, 10.028], [-1.254, 0.72, 10.027], [-5.031, 2.904, 10.024], [-3.771, 0.725, 10.025], [-1.255, 5.083, 10.025], [-2.516, -1.456, 10.026], [-2.509, 2.903, 10.026], [-5.031, -2.911, 10.513], [-3.771, -0.727, 10.512], [-1.257, -0.734, 10.514], [-1.25, 3.629, 10.514], [-5.03, 1.451, 10.509], [-3.77, 3.631, 10.508], [-2.512, 1.449, 10.517], [-5.025, -2.909, 11.614], [-3.764, -0.73, 11.613], [-1.256, -0.737, 11.616], [-5.031, 1.451, 11.61], [-1.248, 3.631, 11.616], [-3.774, 3.63, 11.609], [-2.507, 1.446, 11.618], [-3.737, -0.021, 14.59], [-2.478, 3.613, 14.591], [-4.995, -3.656, 14.59], [-3.306, -2.205, 15.194], [-5.823, 0.702, 15.194], [-2.046, 1.428, 15.193], [-5.398, -1.481, 15.919], [-4.139, 2.154, 15.919], [-1.621, -0.754, 15.919], [-3.348, -2.191, 17.458], [-5.866, 0.717, 17.458], [-2.09, 1.443, 17.458], [-5.441, -1.466, 18.21], [-1.664, -0.739, 18.21], [-4.182, 2.168, 18.21], [-2.493, 3.618, 18.907], [-3.752, -0.016, 18.907], [-5.011, -3.65, 18.907], [-5.499, -1.446, 20.501], [-1.723, -0.72, 20.501], [-4.24, 2.188, 20.501], [-2.55, 3.636, 21.214], [-3.808, 0.002, 21.214], [-5.067, -3.632, 21.214], [-3.377, -2.182, 21.927], [-5.894, 0.725, 21.927], [-2.118, 1.452, 21.927], [-2.611, 3.658, 23.52], [-3.87, 0.024, 23.52], [-5.129, -3.61, 23.52], [-3.441, -2.159, 24.218], [-5.959, 0.748, 24.219], [-2.182, 1.475, 24.219]]}}, {"contact_face": "(111)", "contact_strains_percent": [2.3, 2.3], "area_angstrom2": 38.4, "formula": "C140H14Co15Si30", "electron_barrier_eV": 4.81, "hole_barrier_eV": 0.49, "interface_energy_J_per_m2": 0.59, "rough_electron_barriers_at_the_semiconductors_upper_and_lower_faces_from_the_field_in_its_middle_eV": [4.89, 4.72], "k_mesh": [6, 6, 1], "largest_force_eV_per_angstrom": 0.119, "relaxation_settled": true, "thickest_mixed_layer_angstrom": 0.0, "contact_atoms": 45, "contact_atoms_over_3.6_angstrom_from_the_semiconductors": 45, "structure_from_the_learned_potential": {"lattice_angstrom": [[-1.259, 6.541, 0.0], [-5.035, -4.361, 0.0], [-2.085, -0.375, 40.384]], "species": ["Si", "Si", "Si", "Si", "Si", "Si", "Co", "Co", "Co", "Si", "Si", "Si", "H", "H", "H", "H", "H", "H", "H", "C", "C", "C", "C", "C", "C", "C", "C", "C", "C", "C", "C", "C", "C", "C", "C", "C", "C", "C", "C", "C", "C", "C", "C", "C", "C", "C", "C", "C", "C", "C", "C", "C", "C", "C", "C", "C", "C", "C", "C", "C", "C", "C", "C", "C", "C", "C", "C", "C", "C", "C", "C", "C", "C", "C", "C", "C", "C", "C", "C", "C", "C", "C", "C", "C", "C", "C", "C", "C", "C", "C", "C", "C", "C", "C", "C", "C", "C", "C", "C", "C", "C", "C", "C", "C", "C", "C", "C", "C", "C", "C", "C", "C", "C", "C", "C", "C", "C", "C", "C", "C", "C", "C", "C", "C", "C", "C", "C", "C", "C", "C", "C", "C", "C", "C", "C", "C", "C", "C", "C", "C", "C", "C", "C", "C", "C", "C", "C", "C", "C", "C", "C", "C", "C", "C", "C", "C", "C", "C", "C", "H", "H", "H", "H", "H", "H", "H", "Si", "Si", "Si", "Co", "Co", "Co", "Si", "Si", "Si", "Si", "Si", "Si", "Co", "Co", "Co", "Si", "Si", "Si", "Si", "Si", "Si", "Co", "Co", "Co", "Si", "Si", "Si", "Si", "Si", "Si", "Co", "Co", "Co"], "cartesian_positions_angstrom": [[-1.91, 4.42, -17.454], [-4.428, -2.848, -17.454], [-3.169, 0.786, -17.453], [-1.493, 2.232, -15.897], [-2.75, -1.402, -15.897], [-5.268, 1.505, -15.896], [-1.911, 4.41, -15.167], [-4.43, -2.858, -15.168], [-3.171, 0.776, -15.165], [-1.074, 0.054, -14.599], [-3.592, 2.963, -14.599], [-4.85, -0.675, -14.6], [-1.254, 2.187, -11.61], [-3.778, -2.185, -11.605], [-3.775, 2.18, -11.602], [-2.514, 0.003, -11.601], [-5.035, 0.0, -11.601], [-2.517, 4.367, -11.608], [-6.299, 2.186, -11.606], [-1.262, 2.183, -10.51], [-3.776, -2.18, -10.504], [-3.776, 2.182, -10.502], [-2.519, 0.002, -10.502], [-5.036, 0.002, -10.501], [-2.519, 4.364, -10.508], [-5.036, -4.359, -10.506], [-5.037, -1.454, -10.022], [-1.26, 5.089, -10.018], [-1.259, 0.729, -10.021], [-2.518, -1.452, -10.017], [-2.518, 2.912, -10.018], [-5.036, 2.907, -10.019], [-3.778, 0.729, -10.019], [-1.262, 5.087, -8.475], [-5.034, -1.451, -8.477], [-2.521, 2.911, -8.476], [-2.519, -1.453, -8.475], [-1.26, 0.725, -8.476], [-5.038, 2.907, -8.476], [-3.776, 0.728, -8.478], [-2.519, 1.457, -7.964], [-1.261, -0.728, -7.959], [-3.781, 3.635, -7.962], [-5.036, 1.451, -7.965], [-3.776, -0.724, -7.961], [-1.26, 3.633, -7.962], [-5.038, -2.906, -7.961], [-2.518, 1.455, -6.421], [-1.259, -0.724, -6.417], [-3.78, 3.638, -6.421], [-3.776, -0.723, -6.42], [-1.259, 3.637, -6.421], [-5.036, -2.902, -6.418], [-5.037, 1.457, -6.423], [-3.777, -2.175, -5.906], [-1.261, 2.184, -5.908], [-5.036, 0.004, -5.907], [-3.778, 2.183, -5.908], [-2.519, 4.362, -5.908], [-1.258, 6.545, -5.907], [-2.518, 0.003, -5.905], [-3.776, -2.18, -4.366], [-5.037, 0.004, -4.366], [-1.262, 2.182, -4.367], [-2.518, -0.0, -4.366], [-6.297, 2.183, -4.367], [-3.776, 2.182, -4.368], [-2.52, 4.362, -4.368], [-5.037, -1.452, -3.856], [-1.262, 5.09, -3.854], [-3.776, 0.728, -3.854], [-5.036, 2.907, -3.854], [-1.261, 0.729, -3.853], [-2.519, 2.909, -3.853], [-2.518, -1.453, -3.853], [-5.036, -1.454, -2.313], [-1.259, 5.088, -2.313], [-3.777, 0.727, -2.313], [-5.036, 2.907, -2.313], [-1.259, 0.727, -2.313], [-2.518, 2.907, -2.313], [-2.518, -1.454, -2.313], [-3.777, -0.727, -1.799], [-5.036, 1.454, -1.799], [-2.518, 1.454, -1.799], [-3.777, 3.634, -1.799], [-5.036, -2.907, -1.799], [-1.259, 3.634, -1.799], [-1.259, -0.727, -1.799], [-3.777, -0.727, -0.257], [-5.036, 1.454, -0.257], [-2.518, 1.454, -0.257], [-3.777, 3.634, -0.257], [-5.036, -2.907, -0.257], [-1.259, 3.634, -0.257], [-1.259, -0.727, -0.257], [-2.518, 0.0, 0.257], [-3.777, 2.18, 0.257], [-1.259, 2.18, 0.257], [-2.518, 4.361, 0.257], [-3.777, -2.18, 0.257], [-5.036, 0.0, 0.257], [-1.259, 6.541, 0.257], [-2.518, 0.0, 1.799], [-3.777, 2.18, 1.799], [-1.259, 2.18, 1.799], [-2.518, 4.361, 1.799], [-3.777, -2.18, 1.799], [-5.036, 0.0, 1.799], [-1.259, 6.541, 1.799], [-1.259, 0.727, 2.313], [-2.518, 2.907, 2.313], [-5.036, -1.454, 2.313], [-1.259, 5.088, 2.313], [-2.518, -1.454, 2.313], [-3.777, 0.727, 2.313], [-5.036, 2.907, 2.313], [-1.26, 0.724, 3.854], [-2.517, 2.906, 3.854], [-5.036, -1.457, 3.854], [-1.26, 5.086, 3.854], [-2.518, -1.456, 3.855], [-3.777, 0.725, 3.854], [-5.034, 2.905, 3.854], [-2.518, 1.453, 4.365], [-3.776, 3.632, 4.368], [-1.259, -0.729, 4.367], [-5.036, 1.452, 4.366], [-1.258, 3.632, 4.367], [-5.036, -2.911, 4.365], [-3.778, -0.729, 4.366], [-3.776, 3.634, 5.908], [-2.519, 1.454, 5.906], [-1.26, 3.635, 5.908], [-1.264, -0.725, 5.908], [-5.038, 1.452, 5.908], [-5.036, -2.91, 5.905], [-3.777, -0.727, 5.907], [-2.517, 4.363, 6.425], [-3.778, 2.179, 6.422], [-5.035, -0.001, 6.424], [-1.258, 2.179, 6.419], [-0.002, -0.002, 6.423], [-3.777, -2.182, 6.421], [-2.521, 0.001, 6.427], [-2.518, 4.357, 7.97], [-3.776, 2.18, 7.966], [-1.256, 2.18, 7.965], [-5.034, -0.003, 7.968], [-5.036, -4.362, 7.968], [-3.774, -2.182, 7.967], [-2.518, -0.003, 7.973], [-2.516, 2.903, 8.45], [-5.036, 2.906, 8.45], [-1.258, 5.085, 8.45], [-1.26, 0.727, 8.454], [-2.516, -1.457, 8.457], [-5.033, -1.456, 8.454], [-3.776, 0.726, 8.451], [-2.519, 2.902, 9.549], [-5.032, 2.909, 9.55], [-1.262, 5.085, 9.55], [-2.509, -1.455, 9.556], [-5.031, -1.456, 9.554], [-1.258, 0.724, 9.555], [-3.776, 0.726, 9.55], [-1.903, 3.317, 12.555], [-5.683, 2.589, 12.555], [-3.164, -0.32, 12.555], [-3.584, 1.859, 13.121], [-2.325, 5.493, 13.125], [-4.843, -1.775, 13.127], [-4.002, 4.04, 13.854], [-1.485, 1.134, 13.855], [-5.26, 0.408, 13.855], [-3.576, 1.866, 15.409], [-2.317, 5.5, 15.411], [-4.835, -1.768, 15.413], [-1.48, 1.138, 16.152], [-5.256, 0.411, 16.152], [-3.997, 4.044, 16.152], [-3.157, -0.314, 16.875], [-1.898, 3.32, 16.876], [-5.675, 2.593, 16.875], [-1.479, 1.136, 18.454], [-5.255, 0.41, 18.454], [-3.996, 4.044, 18.454], [-3.159, -0.32, 19.17], [-1.9, 3.315, 19.17], [-5.676, 2.588, 19.17], [-4.835, -1.77, 19.889], [-3.576, 1.864, 19.889], [-2.318, 5.498, 19.89], [-3.157, -0.318, 21.468], [-1.898, 3.316, 21.468], [-5.675, 2.59, 21.468], [-4.837, -1.772, 22.19], [-3.578, 1.862, 22.189], [-2.319, 5.495, 22.19]]}, "structure_relaxed_in_r2scan": {"lattice_angstrom": [[-1.259, 6.541, 0.0], [-5.035, -4.361, 0.0], [-1.968, -0.408, 40.405]], "species": ["Si", "Si", "Si", "Si", "Si", "Si", "Co", "Co", "Co", "Si", "Si", "Si", "H", "H", "H", "H", "H", "H", "H", "C", "C", "C", "C", "C", "C", "C", "C", "C", "C", "C", "C", "C", "C", "C", "C", "C", "C", "C", "C", "C", "C", "C", "C", "C", "C", "C", "C", "C", "C", "C", "C", "C", "C", "C", "C", "C", "C", "C", "C", "C", "C", "C", "C", "C", "C", "C", "C", "C", "C", "C", "C", "C", "C", "C", "C", "C", "C", "C", "C", "C", "C", "C", "C", "C", "C", "C", "C", "C", "C", "C", "C", "C", "C", "C", "C", "C", "C", "C", "C", "C", "C", "C", "C", "C", "C", "C", "C", "C", "C", "C", "C", "C", "C", "C", "C", "C", "C", "C", "C", "C", "C", "C", "C", "C", "C", "C", "C", "C", "C", "C", "C", "C", "C", "C", "C", "C", "C", "C", "C", "C", "C", "C", "C", "C", "C", "C", "C", "C", "C", "C", "C", "C", "C", "C", "C", "C", "C", "C", "C", "H", "H", "H", "H", "H", "H", "H", "Si", "Si", "Si", "Co", "Co", "Co", "Si", "Si", "Si", "Si", "Si", "Si", "Co", "Co", "Co", "Si", "Si", "Si", "Si", "Si", "Si", "Co", "Co", "Co", "Si", "Si", "Si", "Si", "Si", "Si", "Co", "Co", "Co"], "cartesian_positions_angstrom": [[-1.944, 4.423, -17.487], [-4.461, -2.845, -17.487], [-3.203, 0.789, -17.488], [-1.464, 2.222, -15.946], [-2.723, -1.412, -15.946], [-5.241, 1.495, -15.945], [-1.889, 4.404, -15.221], [-4.406, -2.864, -15.221], [-3.148, 0.77, -15.221], [-1.062, 0.048, -14.611], [-3.58, 2.955, -14.611], [-4.839, -0.679, -14.611], [-1.257, 2.189, -11.619], [-3.778, -2.18, -11.614], [-3.778, 2.182, -11.615], [-2.518, 0.002, -11.617], [-5.036, 0.006, -11.614], [-2.519, 4.364, -11.612], [-6.299, 2.188, -11.612], [-1.26, 2.184, -10.518], [-3.779, -2.176, -10.514], [-3.778, 2.185, -10.513], [-2.52, 0.003, -10.516], [-5.037, 0.005, -10.513], [-2.519, 4.364, -10.511], [-5.037, -4.357, -10.511], [-5.038, -1.449, -10.029], [-1.261, 5.092, -10.025], [-1.262, 0.731, -10.029], [-2.52, -1.45, -10.028], [-2.518, 2.91, -10.029], [-5.036, 2.912, -10.027], [-3.778, 0.731, -10.028], [-1.26, 5.089, -8.478], [-5.039, -1.451, -8.481], [-2.519, 2.907, -8.481], [-2.52, -1.45, -8.48], [-1.261, 0.729, -8.48], [-5.037, 2.91, -8.478], [-3.78, 0.731, -8.48], [-2.521, 1.455, -7.964], [-1.261, -0.725, -7.966], [-3.777, 3.637, -7.966], [-5.038, 1.457, -7.965], [-3.78, -0.722, -7.967], [-1.263, 3.637, -7.965], [-5.039, -2.904, -7.966], [-2.517, 1.455, -6.421], [-1.258, -0.723, -6.424], [-3.776, 3.638, -6.422], [-3.777, -0.723, -6.425], [-1.259, 3.635, -6.423], [-5.035, -2.904, -6.424], [-5.034, 1.457, -6.423], [-3.778, -2.175, -5.912], [-1.258, 2.182, -5.91], [-5.037, 0.003, -5.912], [-3.776, 2.184, -5.908], [-2.517, 4.365, -5.91], [-1.259, 6.546, -5.912], [-2.518, 0.002, -5.91], [-3.776, -2.177, -4.371], [-5.037, 0.003, -4.37], [-1.261, 2.18, -4.369], [-2.518, 0.001, -4.369], [-6.295, 2.182, -4.37], [-3.777, 2.182, -4.365], [-2.519, 4.361, -4.368], [-5.038, -1.452, -3.857], [-1.261, 5.09, -3.855], [-3.778, 0.728, -3.854], [-5.038, 2.911, -3.856], [-1.26, 0.728, -3.855], [-2.518, 2.909, -3.854], [-2.519, -1.451, -3.854], [-5.036, -1.454, -2.313], [-1.259, 5.088, -2.313], [-3.777, 0.727, -2.313], [-5.036, 2.907, -2.313], [-1.259, 0.727, -2.313], [-2.518, 2.907, -2.313], [-2.518, -1.454, -2.313], [-3.777, -0.727, -1.799], [-5.036, 1.454, -1.799], [-2.518, 1.454, -1.799], [-3.777, 3.634, -1.799], [-5.036, -2.907, -1.799], [-1.259, 3.634, -1.799], [-1.259, -0.727, -1.799], [-3.777, -0.727, -0.257], [-5.036, 1.454, -0.257], [-2.518, 1.454, -0.257], [-3.777, 3.634, -0.257], [-5.036, -2.907, -0.257], [-1.259, 3.634, -0.257], [-1.259, -0.727, -0.257], [-2.518, 0.0, 0.257], [-3.777, 2.18, 0.257], [-1.259, 2.18, 0.257], [-2.518, 4.361, 0.257], [-3.777, -2.18, 0.257], [-5.036, 0.0, 0.257], [-1.259, 6.541, 0.257], [-2.518, 0.0, 1.799], [-3.777, 2.18, 1.799], [-1.259, 2.18, 1.799], [-2.518, 4.361, 1.799], [-3.777, -2.18, 1.799], [-5.036, 0.0, 1.799], [-1.259, 6.541, 1.799], [-1.259, 0.727, 2.313], [-2.518, 2.907, 2.313], [-5.036, -1.454, 2.313], [-1.259, 5.088, 2.313], [-2.518, -1.454, 2.313], [-3.777, 0.727, 2.313], [-5.036, 2.907, 2.313], [-1.254, 0.725, 3.854], [-2.515, 2.904, 3.853], [-5.033, -1.455, 3.854], [-1.255, 5.085, 3.855], [-2.516, -1.456, 3.855], [-3.774, 0.726, 3.856], [-5.033, 2.905, 3.854], [-2.514, 1.452, 4.368], [-3.774, 3.631, 4.368], [-1.257, -0.729, 4.369], [-5.034, 1.453, 4.369], [-1.258, 3.631, 4.368], [-5.033, -2.908, 4.37], [-3.776, -0.727, 4.37], [-3.773, 3.632, 5.911], [-2.514, 1.452, 5.91], [-1.257, 3.633, 5.909], [-1.256, -0.728, 5.911], [-5.032, 1.453, 5.911], [-5.032, -2.908, 5.911], [-3.775, -0.728, 5.913], [-2.515, 4.361, 6.422], [-3.773, 2.178, 6.422], [-5.036, -0.0, 6.423], [-1.256, 2.18, 6.422], [0.002, -0.0, 6.423], [-3.773, -2.182, 6.422], [-2.516, 0.0, 6.422], [-2.513, 4.355, 7.971], [-3.773, 2.176, 7.97], [-1.255, 2.175, 7.97], [-5.031, -0.006, 7.971], [-5.032, -4.365, 7.972], [-3.774, -2.186, 7.97], [-2.513, -0.004, 7.971], [-2.513, 2.901, 8.46], [-5.032, 2.902, 8.46], [-1.254, 5.084, 8.461], [-1.255, 0.723, 8.461], [-2.515, -1.458, 8.459], [-5.032, -1.459, 8.46], [-3.773, 0.722, 8.46], [-2.515, 2.898, 9.562], [-5.03, 2.902, 9.561], [-1.255, 5.086, 9.562], [-2.512, -1.458, 9.56], [-5.032, -1.46, 9.56], [-1.251, 0.721, 9.562], [-3.774, 0.722, 9.562], [-1.965, 3.341, 12.542], [-5.742, 2.614, 12.541], [-3.224, -0.294, 12.541], [-3.656, 1.891, 13.15], [-2.397, 5.525, 13.149], [-4.915, -1.743, 13.149], [-4.081, 4.074, 13.873], [-1.563, 1.166, 13.874], [-5.34, 0.44, 13.874], [-3.605, 1.874, 15.416], [-2.346, 5.508, 15.415], [-4.864, -1.76, 15.415], [-1.516, 1.15, 16.166], [-5.293, 0.423, 16.166], [-4.034, 4.057, 16.166], [-3.205, -0.3, 16.856], [-1.946, 3.334, 16.856], [-5.723, 2.607, 16.856], [-1.437, 1.122, 18.458], [-5.213, 0.395, 18.458], [-3.954, 4.029, 18.458], [-3.132, -0.326, 19.166], [-1.873, 3.308, 19.166], [-5.649, 2.582, 19.166], [-4.826, -1.774, 19.874], [-3.567, 1.86, 19.875], [-2.308, 5.494, 19.875], [-3.054, -0.353, 21.476], [-1.795, 3.281, 21.476], [-5.571, 2.554, 21.476], [-4.742, -1.803, 22.166], [-3.483, 1.831, 22.166], [-2.224, 5.465, 22.166]]}}], "notes_on_the_results": {"notes": ["at hole barriers under 0.59 eV the Fermi level is inside r²SCAN's own valence band, whose holes may hold the barrier up"]}, "run_times": ["structure search with the learned potential PET-MAD, 3 runs (199 to 258 atoms): 1,983 to 2,348 s each on 16 vCPUs (AMD EPYC).", "r²SCAN relaxation in our DFT code, 3 runs (199 to 258 atoms): 133 to 308 s each on 16 vCPUs (AMD EPYC).", "r²SCAN single point in our DFT code, 3 runs (199 to 258 atoms): 580 to 1,049 s each on 16 vCPUs (AMD EPYC)."]}